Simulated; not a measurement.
{"formula": "Zr2Rh2Cu2InAl", "space_group": "P-4m2", "property": "relaxed structure and formation energy", "method": {"name": "r²SCAN", "program": "dft", "known_error": "On alloys and other crystals with few anions or none in our tests, it missed measured formation enthalpies by 0.05 eV per atom and volumes by 1.5% on average. Its competing phases and elements may have used any of our builds. Put on one zero, their energies agreed within 0.13 meV per atom in nine of ten, but about one magnetic run in fifty ended in another state."}, "notes": ["A learned potential took the relaxation's first steps, and DFT finished it. No distortion of lower symmetry was looked for, except any that an order of spins or orbitals brings, so the crystal may be unstable against one.", "The hull is built from a list of measured and predicted phases of these elements, in the same method. Most of those were relaxed by a learned potential and then loosely by DFT, which in a few left the potential's cell as it was.", "In our tests the cohesive energies of 22 transition metals missed by 0.4 eV per atom on average, and a compound carries its elements' errors in proportion.", "The states at the Fermi level are averaged over about 0.1 eV.", "A label such as Zr1 counts that element's sites, in the structure's order.", "Our list of phases has no other structure of this formula, so none was compared."], "structure": {"cell": {"a": 4.482, "c": 6.411}, "sites": [["Zr", "1a", 0, 0, 0], ["Zr", "1c", 0.5, 0.5, 0.5], ["Rh", "2g", 0, 0.5, 0.2673], ["Cu", "2g", 0, 0.5, 0.7343], ["In", "1b", 0.5, 0.5, 0], ["Al", "1d", 0, 0, 0.5]], "relaxed_in": "r²SCAN", "before_relaxation": {"source": "a calculated one from the Open Quantum Materials Database", "space_group": "P-4m2", "cell": {"a": 4.523, "c": 6.426}, "sites": [["Zr", "1a", 0, 0, 0], ["Zr", "1c", 0.5, 0.5, 0.5], ["Rh", "2g", 0, 0.5, 0.2691], ["Cu", "2g", 0, 0.5, 0.738], ["In", "1b", 0.5, 0.5, 0], ["Al", "1d", 0, 0, 0.5]]}}, "values": {"formation_energy_eV_per_atom": -0.593, "energy_above_hull_meV_per_atom": 72, "cohesive_energy_eV_per_atom": 5.1, "band_gap_eV": 0.0, "states_at_fermi_level_per_eV_per_atom": 0.64, "unenhanced_sommerfeld_coefficient_mJ_per_K2_per_mol_of_atoms": 1.52, "density_g_per_cm3": 8.47, "volume_Å3_per_atom": 16.1, "magnetic_order": "none", "dimensions_of_bonding": 3, "is_polar": false, "nearest_neighbours_Å": {"Rh–Al": 2.69, "Zr–Rh": 2.69, "Zr–Cu": 2.7, "Cu–In": 2.81}, "neighbours": {"Zr1": "4 Cu at 2.81 Å, 4 Rh at 2.82 Å, 4 In at 3.17 Å and 2 Al at 3.21 Å", "Zr2": "4 Rh at 2.69 Å, 4 Cu at 2.70 Å, 4 Al at 3.17 Å and 2 In at 3.21 Å", "Rh": "4 Zr (2 at 2.69 and 2 at 2.82 Å), 2 Al at 2.69 Å, 2 In at 2.82 Å and 5 Cu (1 at 2.99 and 4 at 3.17 Å)", "Cu": "4 Zr (2 at 2.70 and 2 at 2.81 Å), 2 Al at 2.70 Å, 2 In at 2.81 Å and 5 Rh (1 at 2.99 and 4 at 3.17 Å)", "In": "4 Cu at 2.81 Å, 4 Rh at 2.82 Å and 6 Zr (4 at 3.17 and 2 at 3.21 Å)", "Al": "4 Rh at 2.69 Å, 4 Cu at 2.70 Å and 6 Zr (4 at 3.17 and 2 at 3.21 Å)"}, "lowest_mixture_of_other_formulas": [{"formula": "Zr3Rh2In3", "space_group": "P-62m", "share_of_atoms": 0.298, "formation_energy_eV_per_atom": -0.697, "structure_is_by_analogy": true}, {"formula": "Zr14Cu51", "space_group": "P-6", "share_of_atoms": 0.285, "formation_energy_eV_per_atom": -0.176, "structure_is_from": "the Materials Project"}, {"formula": "Rh2ZrAl", "space_group": "I4/mmm", "share_of_atoms": 0.202, "formation_energy_eV_per_atom": -1.044, "structure_is_from": "OQMD"}, {"formula": "RhAl", "space_group": "Pm-3m", "share_of_atoms": 0.149, "formation_energy_eV_per_atom": -1.167, "structure_is_from": "the Materials Project"}, {"formula": "Zr2Cu2In", "space_group": "P4_2/mnm", "share_of_atoms": 0.066, "formation_energy_eV_per_atom": -0.344, "structure_is_from": "OQMD"}], "energy_above_that_mixture_meV_per_atom": 72}, "notes_on_the_results": {"notes": ["The formation energy is relative to ω-Zr (lower in r²SCAN than its usual form), fcc Rh, fcc Cu, tetragonal In and fcc Al.", "No lower state came from starting with parallel or opposed spins."]}, "run_times": {"relaxation_and_ground_state": ["The learned potential PET-MAD, first guess at the structure, which DFT may not use (8 atoms): 19 s on 4 vCPUs (AMD EPYC).", "r²SCAN single point, 7 runs (8 atoms): from 12 s (256 k-points, light settings) to 21 s (640 k-points) on 4 vCPUs (AMD EPYC), summing to 1.9 min.", "r²SCAN single point, 4 runs (16 atoms, 128 k-points, spin-polarised, light settings): 15 to 24 s each on 16 vCPUs (AMD EPYC), summing to 73 s.", "r²SCAN relaxation (8 atoms, 294 k-points, 5 steps): 24 s on 4 vCPUs (AMD EPYC).", "r²SCAN single point with band energies (8 atoms, 360 k-points, bands at 179 k-points): 27 s on 4 vCPUs (AMD EPYC).", "Together these used 32 vCPU-minutes."]}}